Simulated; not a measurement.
{"formula": "Hf2NbZn6", "space_group": "P6/mmm", "property": "optical response and colour of a metal", "method": {"name": "r²SCAN", "program": "dft", "known_error": "In our tests on 21 metals, its reflectance near 633 nm missed the measured one by 4 percentage points in the median, but by 19 to 28 in copper, TiN and AuAl₂, and in an earlier test by 38 in VN."}, "notes": ["The spectrum is that of independent particles, without local fields or spin–orbit coupling. The free electrons' damping isn't calculated, but taken as 0.1 eV. The transitions between bands are smeared by 0.1 eV, and their lifetimes, which would smooth peaks and dips, are left out.", "A reflectance is a flat surface's at normal incidence, and the colour is that of its mirror reflection in daylight. They and ε are means over polarisations. The film is free-standing and has that mean ε, and the sunlight is AM1.5G. The sphere is far smaller than the wavelength, and a value for a range is a mean over photon energy.", "The lowest plasmon is taken as the first energy at which ε₁ rises through zero with an ε₂ under 2, or under 5 if that zero is sharp. The strongest peak of energy loss can lie far higher. Over 8 eV ε₁ often grazes zero, so the plasmon can be many eV wide, and another zero could have counted. Its energy hasn't been tested against measurement."], "structure": {"cell": {"a": 7.366, "c": 3.075}, "sites": [["Hf", "2c", "1/3", "2/3", 0], ["Nb", "1a", 0, 0, 0], ["Zn", "6k", 0.3309, 0, 0.5]], "relaxed_in": "r²SCAN", "starting_structure": "a calculated one from the Alexandria database"}, "values": {"unscreened_plasma_energy_of_free_electrons_eV": 3.61, "least_unscreened_plasma_energy_over_polarisations_eV": 3.09, "polarisation_of_plasmon_and_onset": "along c", "lowest_plasmon_eV": 15.94, "interband_onset_eV": null, "reflectance_percent": {"450 nm": 46, "550 nm": 50, "633 nm": 50, "650 nm": 50}, "permittivity_at_633_nm": {"ε1": 3.6, "ε2": 17}, "interband_ε2": {"0.5 eV": 37, "0.75 eV": 32, "1 eV": 26, "1.25 eV": 22, "1.5 eV": 22, "2 eV": 17, "3 eV": 12, "5 eV": 15}, "colour_CIELAB": {"L*": 76, "a*": -1, "b*": 4, "C*": 4}, "sunlight_absorbed_by_an_opaque_piece_percent": 47, "daylight_through_a_10_nm_film_percent": 26, "width_of_hyperbolic_range_eV": 0.0, "absorption_of_a_small_sphere_in_water_um2_per_um3": {"400 to 700 nm": 16, "700 to 1350 nm": 5.6}, "mean_interband_ε2_from_800_to_2500_nm": 27}, "ground_state": {"method": "r²SCAN", "program": "dft", "energy_above_hull_meV_per_atom": 58, "magnetic_order": "none"}, "notes_on_the_results": {"notes": ["The free electrons' plasma energy is 3.61 eV (3.1 across c and 4.5 along c). The plasmon is given for light polarised along c, where the crystal conducts best. That polarisation's ε₁ first rises through zero at 1.34 eV, but with an ε₂ of 23 that is too damped to count as a plasmon. The lowest zero that is sharp, or has little loss, is the plasmon at 15.94 eV.", "Up to 8 eV, the mean ε₂ of the transitions between bands has local peaks of 15 at 4.9 eV and 10 at 6.5 eV. For light polarised along c, the ε₂ of the transitions between bands is already over 1 at 0.3 eV, the lowest energy that is looked at, so no onset is given. A clear window, in which it stays under 1 just above the plasmon, is looked for only where the plasmon lies under 5 eV.", "At 633 nm, by axis, ε is 7.4 + 18i across c and −4.0 + 17i along c. Depending on the polarisation, it reflects 47% across c and 56% along c, a contrast of 9 points.", "Between 0.5 and 5 eV, a small sphere of it in water absorbs with its most prominent peak at 3.64 eV, where its cross-section for each volume is 32 μm² per μm³ and ε is 2.0 + 7.6i for the polarisation that absorbs most. The sphere's plasmon needs ε₁ near −3.5 and a small ε₂.", "From 1.56 eV to 2.93 eV, ε₁ is negative for one polarisation and positive for another, and that is the widest of several such stretches. But to count as hyperbolic it has to be larger in size than ε₂ in both, and no such range is 0.05 eV wide. Within that stretch it comes nearest at 1.80 eV, where ε is 6.6 + 18i across c and −6.5 + 21i along c."]}, "run_times": {"this_property": ["r²SCAN single point with independent-particle optics (9 atoms, 504 k-points, 130 bands, k·p interpolation between the k-points): 72 s on 4 vCPUs (AMD EPYC)."]}}